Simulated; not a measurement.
{"formula": "KEu(SO4)2", "space_group": "P-1", "property": "magnetic ground state among collinear orders", "method": {"name": "r²SCAN", "program": "dft", "known_error": "On compounds whose moments are Eu's in our tests, it told rightly whether a magnet has a net moment or is an antiferromagnet in 40 of 65, gave a net moment to 25 of the 51 antiferromagnets, and gave moments to all 6 that have no magnetic order. Its competing phases and elements may have used any of our builds. Put on one zero, their energies agreed within 0.13 meV per atom in nine of ten, but about one magnetic run in fifty ended in another state."}, "notes": ["The moments are spins alone, and a site's is that within a sphere whose radius is about 0.4 of its atom's shortest bond.", "r²SCAN puts Eu's filled 4f levels too high, which narrows the gap of a compound of divalent Eu or closes it, and its volume can be 5% too small. It also binds trivalent Eu too weakly, by about 0.6 eV for each Eu atom beyond its usual error, in our test against measurement.", "Beside the open 4f shell of trivalent Ce, Eu or Yb, the gap in r²SCAN usually opens at the 4f levels, and was 4 to 8 times too narrow in our tests on five oxides."], "caution": "Some of these results are doubtful; see the notes after them.", "values": {"magnetic_order": "ferromagnetic", "kind_of_order_is_decided_in_this_method": false, "net_moment_μB_per_formula_unit": 6.0, "magnetisation_T": 0.42, "site_moments_μB": {"Eu": 6.0}, "list_of_orders": [{"order": "parallel spins", "energy_meV_per_magnetic_atom": 0}, {"order": "spins opposed in none of the Eu–Eu pairs at 5.48 Å, all at 5.62 Å, none at 5.68 Å and none at 5.90 Å", "energy_meV_per_magnetic_atom": 0.5}, {"order": "spins opposed in none of the Eu–Eu pairs at 5.48 Å, none at 5.62 Å, none at 5.68 Å and all at 5.90 Å", "energy_meV_per_magnetic_atom": 0.5}, {"order": "spins opposed in none of the Eu–Eu pairs at 5.48 Å, none at 5.62 Å, all at 5.68 Å and none at 5.90 Å", "energy_meV_per_magnetic_atom": 0.7}, {"order": "spins opposed in all of the Eu–Eu pairs at 5.48 Å, none at 5.62 Å, none at 5.68 Å and none at 5.90 Å", "energy_meV_per_magnetic_atom": 1.0}]}, "structure": {"cell": {"a": 5.477, "b": 6.883, "c": 8.833, "alpha": 97.54, "beta": 93.21, "gamma": 89.12}, "sites": [["K", "2i", 0.2539, 0.3332, 0.2995], ["Eu", "2i", 0.2077, 0.196, 0.7751], ["S", "2i", 0.2573, 0.8176, 0.4379], ["S", "2i", 0.2609, 0.7233, 0.947], ["O", "2i", 0.0462, 0.6821, 0.432], ["O", "2i", 0.1077, 0.6787, 0.0703], ["O", "2i", 0.1807, 0.9618, 0.3335], ["O", "2i", 0.1705, 0.9044, 0.8905], ["O", "2i", 0.2477, 0.5609, 0.8197], ["O", "2i", 0.3145, 0.9116, 0.5942], ["O", "2i", 0.4747, 0.7042, 0.3823], ["O", "2i", 0.4816, 0.2514, 0.9933]], "relaxed_in": "r²SCAN", "starting_structure": "a guess, made by putting other elements into another crystal's structure, and relaxing or resizing it with learned potentials"}, "ground_state": {"method": "r²SCAN", "program": "dft", "energy_above_hull_meV_per_atom": 0}, "notes_on_the_results": {"notes": ["By their coarse meshes of k-points, the list's energies can be several meV off.", "Its Eu has a moment of about 6 μB, which marks it as trivalent, or nearly so. The real trivalent ion has no moment in its ground state, since its orbital moment, which is left out here, cancels its spin. r²SCAN also puts its one empty majority-spin 4f level at or just above the Fermi level, which closes any real gap or makes it far too narrow.", "The magnetic order is undecided, since the lowest states are too close to rank with confidence. One of them has opposed spins and no net moment, and the values are for another.", "This is the lowest state found from 16 collinear starts. The list's distances and energies, per Eu, are from rougher runs with fewer k-points, on the structure relaxed from parallel spins. With the full k-points, and relaxed only where that promised a gain, the best other state lies 0.5 meV per Eu higher. In the rougher runs, an opposed order at +1.2 meV per Eu has a gap in r²SCAN that is 0.09 eV wider than parallel spins'. The list leaves out further states, from +0.8 up."]}}